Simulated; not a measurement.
{"formula": "LuCu2O4", "space_group": "C2/c", "property": "surface energy and band edges", "of": {"face": "(1 1 1)", "terminations": ["O, with LuO at 0.14 Å beneath it as cut", "O, with Cu at 0.67 Å beneath it as cut"]}, "method": {"name": "r²SCAN on a slab, with HSE06 for the band edges that are marked so", "program": "dft", "known_error": "Magnets with a gap are untested, and on ten faces of other crystals ionisation energies were on average 0.8 eV too low in r²SCAN and 0.4 eV off in HSE06, and up to 1.7 and 1.1 too low."}, "notes": ["Those differ slightly, which adds to the error of any difference between the runs, and can by itself fail a check.", "The slab was started in the crystal's magnetic order, and no other was tried at the face.", "The band edges are the crystal's own, and leave out the face's states in the gap, which either side may hold.", "The moments are sizes, for each element's outermost atoms, however deep those lie. Each is within a sphere whose radius is about 0.4 of its atom's shortest bond, so a change in that bond at the face changes the value by that alone.", "The cut parts a slightly buckled plane of atoms, and a face that ends in the whole plane can have very different values.", "The cut breaks 13.3 Lu–O (2.31 to 2.36 Å) and 6.7 Cu–O (1.86 to 1.94 Å) bonds per nm², for the two new faces together.", "The slab's two sides differ, so its energy and stress are their means, and any pair of numbers is in the order of the terminations.", "The slab's atoms weren't shaken in DFT, so any distortion that orders the orbitals at the face may have been missed. In our tests with a U on six faces whose ions have a choice of orbitals, shaking lowered two surface energies, by 12 and 23%.", "The slab is bare and stoichiometric. A learned potential (PET-OMat) chose its cut and starting positions, from which r²SCAN relaxed it, with its middle held. A reconstruction may have been missed.", "The remaining notes are on the crystal's structure and ground state.", "r²SCAN can choose the wrong magnetic order, or give one to a crystal that really has none."], "caution": "Some of these results are doubtful; see the notes after them.", "structure": {"cell": {"a": 7.741, "b": 9.492, "c": 5.531, "beta": 133.64}, "sites": [["Lu", "4e", 0, 0.3752, 0.25], ["Cu", "4a", 0, 0, 0], ["Cu", "4c", 0.25, 0.25, 0], ["O", "8f", 0.1563, 0.1794, 0.2028], ["O", "8f", 0.2055, 0.4258, 0.0965]], "relaxed_in": "r²SCAN", "starting_structure": "a guess, made by putting other elements into another crystal's structure, and relaxing or resizing it with learned potentials", "slab": {"atoms": 112, "thickness_A": 19.6, "surface_cell": {"a": 6.12, "b": 9.88, "gamma": 96.9}}}, "values": {"mean_surface_energy_J_per_m2": 1.4, "ionisation_energy_eV": [5.42, 5.88], "electron_affinity_eV": [5.04, 5.49], "ionisation_energy_hse06_eV": [6.45, 6.93], "electron_affinity_hse06_eV": [4.61, 5.09], "filled_surface_states_above_valence_top_eV": 0.16, "mean_tensile_surface_stress_averaged_over_directions_N_per_m": 1.1, "outer_atoms_move_out_from_slab_middle_A": [{"O": -0.04}, {"O": -0.21}], "moment_within_spheres_of_topmost_atoms_μB": [{"Cu": {"least": 0.01, "greatest": 0.58}}, {"Cu": 0.51}], "their_moment_within_spheres_in_the_crystal_μB": [{"Cu": {"least": 0.02, "greatest": 0.57}}, {"Cu": 0.57}]}, "ground_state": {"method": "r²SCAN", "program": "dft", "energy_above_hull_meV_per_atom": 0, "magnetic_order": "antiferromagnetic"}, "notes_on_the_results": {"notes": ["Relaxing forms new Cu–O bonds of 1.78 Å in place of severed ones.", "It moves O atoms by up to 1.5 Å, so the values are of a face that has rearranged, and may no longer end as it was cut.", "Another cut of this face gives 1.36 J/m², as the mean of its two sides.", "The remaining notes are on the crystal's structure and ground state.", "Without a U, the gap in r²SCAN of a compound with moments on an open d shell can be several times too narrow."]}, "run_times": {"this_property": ["The learned potential PET-OMat, first guess at the structure, which DFT may not use (14 atoms): 9 s on 4 vCPUs (AMD EPYC).", "The learned potential PET-OMat, screening and relaxations of candidate slabs, 3 runs (at most 96 atoms): from 2.2 min (1 face) to 6.9 min (13 faces) on 16 vCPUs (AMD EPYC), summing to 11 min.", "r²SCAN single point, 20 runs (spin-polarised): from 17 s (14 atoms, 210 k-points) to 12 min (112 atoms, 15 k-points, cell with vacuum) on 16 vCPUs, summing to 79 min.", "r²SCAN single point, 4 runs (spin-polarised, cell with vacuum): from 7.5 min to 10 min (both of those: 70 atoms, 90 k-points) on 32 vCPUs (AMD EPYC), summing to 34 min.", "r²SCAN relaxation in a fixed cell, 8 runs (spin-polarised, cell with vacuum): from 4.0 min (70 atoms, 16 k-points, 6 steps) to 13 min (84 atoms, 24 k-points, 6 steps) on 16 vCPUs (AMD EPYC), summing to 62 min.", "r²SCAN relaxation in a fixed cell (140 atoms, 24 k-points, spin-polarised, cell with vacuum, 5 steps): 7.8 min on 32 vCPUs (AMD EPYC).", "r²SCAN single point with band energies, 3 runs (spin-polarised): from 17 s (14 atoms, 128 k-points, bands at 1 k-point) to 12 min (112 atoms, 15 k-points, bands at 17 k-points, cell with vacuum) on 16 vCPUs (AMD EPYC), summing to 22 min.", "r²SCAN single point with band energies (14 atoms, 60 k-points, bands at 1 k-point, spin-polarised): 27 s on 4 vCPUs (AMD EPYC).", "r²SCAN single point with band energies (70 atoms, 90 k-points, bands at 29 k-points, spin-polarised, cell with vacuum): 8.6 min on 32 vCPUs (AMD EPYC).", "HSE06 single point with band energies (14 atoms, 60 k-points, bands at 5 k-points, spin-polarised): 46 s on 16 vCPUs (AMD EPYC).", "HSE06 single point, 2 runs (70 atoms, 6 k-points, spin-polarised, cell with vacuum): 1.9 to 2.1 h each on 32 vCPUs (AMD EPYC).", "r²SCAN relaxation in a fixed cell (42 atoms, 16 k-points, spin-polarised, cell with vacuum, 7 steps): 13 min on 16 vCPUs (AMD EPYC).", "HSE06 single point (42 atoms, 16 k-points, spin-polarised, cell with vacuum): 8.9 min on 16 vCPUs (AMD EPYC).", "HSE06 single point, unfinished (84 atoms, 12 k-points, spin-polarised, cell with vacuum): 7.5 h on 32 vCPUs (AMD EPYC).", "Together these used 446 vCPU-hours.", "These runs were for 5 cuts of its faces together."]}}